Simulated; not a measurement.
{"formula": "CsGa7", "space_group": "R-3m", "property": "orbital make-up of the electronic states", "method": {"name": "r²SCAN, with Löwdin's projections of the states", "program": "our DFT code", "known_error": "In our tests on 61 crystals, our DFT code and VASP agreed within 0.05 eV on a centre and 1 point on a share nine times in ten, but another choice of orbitals often changes a share by 10 to 60% of itself, and typically moves a centre by 0.1 eV, or by 0.3 for an early metal's d and 0.7 for a metal's p."}, "notes": ["Our DFT code projects the states on free atoms' orbitals, made orthogonal by Löwdin's method, and our own script averages over energy, so counts and shares are approximate.", "A shell's centre is the mean energy of the middle 80% of its filled states, over all its element's atoms, and its marks are the means around their 10% and 90% points. Its count includes its share of the bonds, so a formally empty shell has one too.", "Energies are from the Fermi level, and states are counted down to −17 eV. A shell may have gaps between its marks, so its centre is a mean and needn't be a level. Weight in a distant band can pull a mark far out, and the centre too.", "Densities of states are of both spins, and are converged to about 5%, except beside narrow peaks and in dips. Those at the Fermi level are averaged over about 0.1 eV, so beside a steep edge they take in its tail.", "The empty d shell of Cs isn't projected on, though those of Ca, Sr and Ba are. So the other atoms' figures take in part of that weight, and can read up to about a fifth higher than they would beside one of those three.", "The rest of the states lies in shells that aren't named, such as most elements' outer s, or in no orbital, as between the atoms. Most metals' empty p shells aren't projected on, so their neighbours' counts and shares take in part of that weight.", "These states are calculated without spin–orbit coupling, which would split Cs 5p."], "values": {"filled_shells": {"Cs 5p": {"electrons_per_atom": 5.9, "centre_eV": -10.16, "lower_mark_eV": -10.6, "upper_mark_eV": -9.1}, "Ga 4s": {"electrons_per_atom": 1.1, "centre_eV": -6.67, "lower_mark_eV": -10.6, "upper_mark_eV": -2.8}, "Ga 4p": {"electrons_per_atom": 2.0, "centre_eV": -3.88, "lower_mark_eV": -9.3, "upper_mark_eV": -1.2}}, "states_at_the_fermi_level_per_eV_per_atom": 0.2, "mean_states_per_eV_per_atom_in_ranges_from_the_fermi_level": {"−1.5 to 0 eV": 0.24, "−0.3 to 0 eV": 0.065, "0 to 0.3 eV": 0.28, "0 to 1.5 eV": 0.38}, "shares_at_the_fermi_level_percent": {"Ga 4p": 54, "Ga 4s": 40, "the rest": 6}, "states_at_the_fermi_level_per_eV_per_atom_of_its_element": {"Ga 4s": 0.092, "Ga 4p": 0.13}}, "structure": {"cell": {"a": 6.644, "c": 28.889}, "sites": [["Cs", "6c", 0, 0, 0.1936], ["Ga", "6c", 0, 0, 0.4549], ["Ga", "18h", 0.1329, 0.8671, 0.6848], ["Ga", "18h", 0.1396, 0.8604, 0.0752]], "relaxed_in": "r²SCAN", "starting_structure": "a measured one from the Crystallography Open Database"}, "ground_state": {"method": "r²SCAN", "program": "our DFT code", "energy_above_hull_meV_per_atom": 0, "magnetic_order": "none"}, "notes_on_the_results": {"notes": ["Within 1.5 eV of the Fermi level the density of states, per eV and atom and averaged over about 0.1 eV, is highest (0.57) at −1.40 eV. It stays above half of that from −2.88 to −0.83 eV, which reaches beyond those 1.5 eV. Within 1.5 eV of the Fermi level it is lowest (0.020) at −0.30 eV."]}, "run_times": {"this_property": ["Our DFT code, r²SCAN single point with density of states (16 atoms, 7×7×7 k-mesh, 12×12×12 k-mesh for the density of states): 50 s on 16 vCPUs (AMD EPYC)."]}}